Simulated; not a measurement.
{"formula": "Sr2InIO6", "space_group": "C2/m", "property": "relaxed structure and formation energy", "method": {"name": "r²SCAN", "program": "dft", "known_error": "On oxides and halides in our tests, it missed measured formation enthalpies by 0.07 eV per atom and volumes by 1% on average. Its competing phases and elements may have used any of our builds. Put on one zero, their energies agreed within 0.13 meV per atom in nine of ten, but about one magnetic run in fifty ended in another state."}, "notes": ["A learned potential took the relaxation's first steps, and DFT finished it. No distortion of lower symmetry was looked for, except any that an order of spins or orbitals brings, so the crystal may be unstable against one.", "The values with spin–orbit coupling rest on a further run, with no atom moved. All the others leave it out.", "The hull is built from a list of measured and predicted phases of these elements, in the same method. Most of those were relaxed by a learned potential and then loosely by DFT, which in a few left the potential's cell as it was.", "A label such as O1 counts that element's sites, in the structure's order.", "Our list of phases has no other structure of this formula, so none was compared.", "The gap of an oxide of Zn, Cd, In or tetravalent Sn in r²SCAN is often half the real one."], "values": {"formation_energy_eV_per_atom": -1.841, "energy_above_hull_meV_per_atom": 176, "cohesive_energy_eV_per_atom": 4.27, "band_gap_eV": 1.42, "gap_is_direct": false, "least_direct_gap_eV": 2.16, "density_g_per_cm3": 5.97, "volume_Å3_per_atom": 14.27, "magnetic_order": "none", "formation_energy_with_spin_orbit_eV_per_atom": -1.832, "band_gap_with_spin_orbit_eV": 1.36, "least_direct_gap_with_spin_orbit_eV": 2.11, "dimensions_of_bonding": 3, "is_polar": false, "nearest_neighbours_Å": {"I–O": 2.09, "In–O": 2.16, "Sr–O": 2.49}, "neighbours": {"Sr": "11 O (5 at 2.49 to 2.60 and 6 at 2.99 to 3.29 Å) [1 more O at 3.41 Å]", "In": "6 O (4 at 2.16 and 2 at 2.18 Å) [InO₆ octahedron, angles 87 to 93°]", "I": "6 O at 2.09 Å [IO₆ octahedron]", "O1": "1 I at 2.09 Å, 1 In at 2.18 Å (I–O–In 151°) and 3 Sr (1 at 2.49 and 2 at 2.99 Å)", "O2": "1 I at 2.09 Å, 1 In at 2.16 Å (I–O–In 157°) and 4 Sr (2 at 2.60, 1 at 3.27 and 1 at 3.29 Å)"}, "shortest_distances_of_other_pairs_Å": {"Sr–I": 3.53, "Sr–In": 3.54}, "lowest_mixture_of_other_formulas": [{"formula": "Sr5I2O12", "space_group": "Pnma", "share_of_atoms": 0.713, "formation_energy_eV_per_atom": -2.079, "structure_is_by_analogy": true}, {"formula": "In2O3", "space_group": "Ia-3", "share_of_atoms": 0.25, "formation_energy_eV_per_atom": -1.851, "structure_is_from": "the Materials Project"}, {"formula": "SrI2", "space_group": "Pnma", "share_of_atoms": 0.037, "formation_energy_eV_per_atom": -1.956, "structure_is_from": "the Materials Project"}], "energy_above_that_mixture_meV_per_atom": 176}, "structure": {"cell": {"a": 10.136, "b": 5.853, "c": 5.903, "beta": 125.43}, "sites": [["Sr", "4i", 0.2498, 0, 0.7363], ["In", "2a", 0, 0, 0], ["I", "2d", 0, 0.5, 0.5], ["O", "4i", 0.2553, 0, 0.1637], ["O", "8j", 0.0519, 0.2534, 0.3068]], "relaxed_in": "r²SCAN", "before_relaxation": {"source": "a calculated one, made by putting other elements into a structure from the Materials Project or the Crystallography Open Database and relaxing it with the learned potential PET-OMat", "space_group": "C2/m", "cell": {"a": 10.239, "b": 5.929, "c": 5.945, "beta": 125.32}, "sites": [["Sr", "4i", 0.2498, 0, 0.7344], ["In", "2a", 0, 0, 0], ["I", "2d", 0, 0.5, 0.5], ["O", "4i", 0.2567, 0, 0.1635], ["O", "8j", 0.0535, 0.254, 0.3096]]}}, "notes_on_the_results": {"notes": ["Through its 11 O, Sr shares faces with 4 Sr, 3 In and 3 I, edges with 2 Sr, 1 In and 1 I, and corners with 10 Sr. Through its 6 O, In shares faces with 6 Sr, edges with 2 Sr, and corners with 6 I. Through its 6 O, I shares faces with 6 Sr, edges with 2 Sr, and corners with 6 In.", "The formation energy is relative to fcc Sr (ferromagnetic in r²SCAN, unlike the real metal; the moments lower that metal by about 8 meV per Sr atom), tetragonal In, solid I₂ and O₂ molecules.", "No moments survive from a start with parallel spins.", "The band gap is indirect, from the zone-boundary point k = (0.5, 0.5, −0.5) to the zone-boundary point k = (1, 0, −0.5). The least direct gap lies at the zone-boundary point k = (0.5, 0.5, 0). Here k is in the reciprocal axes of the conventional cell."]}, "run_times": {"relaxation_and_ground_state": ["The learned potential PET-MAD, first guess at the structure, which DFT may not use (10 atoms): 18 s on 4 vCPUs (AMD EPYC).", "r²SCAN single point, 3 runs (10 atoms): from 7 s (48 k-points) to 20 s (300 k-points) on 4 vCPUs (Intel Xeon), summing to 39 s.", "r²SCAN relaxation (10 atoms, 4×4×4 k-mesh, 5 steps): 14 s on 4 vCPUs (Intel Xeon).", "r²SCAN single point with band energies, 3 runs (10 atoms, 4×4×4 k-mesh): from 9 s (bands at 15 k-points) to 19 s (bands at 135 k-points) on 4 vCPUs (Intel Xeon), summing to 39 s.", "r²SCAN+SOC single point with band energies (10 atoms, 48 k-points, bands at 10 k-points): 12 s on 16 vCPUs (Intel Xeon).", "Together these used 11 vCPU-minutes."]}}